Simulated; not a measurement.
{"material": "amorphous SiO₂/largely crystalline HfO₂ with an oxide layer of 75% Mg and 25% Ta", "family": "dipole layers between amorphous silica and largely crystalline hafnia", "design": {"dopant": "Mg", "codopant": "Ta", "share": 25}, "added_cations_1e14_per_cm2": {"Mg": 5.44, "Ta": 1.81}, "method": "Learned potentials made this structure. NEP89 quenched the two films, and PET-MAD relaxed them, and then, with every mass set to 25 u, melted the middle of the stack at 5000 K, held it at 3200 K for 4.5 ps, cooled it to 1400 K in 9 ps and then to 100 K, and relaxed it. r²SCAN at 500 eV (PAW, Γ point, dipole correction) then relaxed it for up to 12 steps, towards 0.12 eV/Å. Atoms tagged 0 stayed where the potentials put them, and those tagged 2 moved as one body. The undoped stacks' and crystalline oxides' values were calculated beforehand in the DFT code, with the same PAW files. A threshold shift is the vacuum step of a blank, which is the same stack with a layer of HfO₂, less this stack's.", "check_against_measurements": "This method missed its check: for six elements, differences between mean shifts were 0.32 V off, where 0.25 was allowed and predicting no change gives 0.44. That supports a large change's direction, and not its size. The other quantities are unchecked.", "limits": "There is no silicon channel, gate metal or fixed charge, and the layer was put at the interface by hand. The potentials have no explicit long-range electrostatics. PET-MAD's energies favour large dipoles more than r²SCAN's do, so it probably exaggerates differences between layers. The slab's free faces can set its gap. The melt's height is fixed by an assumed volume for each oxide, which the added thickness mostly repeats.", "note": "This is one small glass. Its step scatters from glass to glass by 0.6 to 1.2 V, depending on the layer, so only the mean of many is a prediction. A state's shares are as the DFT code divides it among the atoms, and another division would give other shares.", "zero_of_the_shifts": "The blank only adds HfO₂ to HfO₂, which should shift nothing, yet its vacuum step lies 0.26 ± 0.05 V from that of the stack with no layer, for an unknown cause. So the zero of these shifts is unsure by about that much, and those from the blank were mostly more negative than the measured ones.", "threshold_shift_of_all_cells_V": {"mean": -0.267, "standard_error": 0.081, "cells": 128, "mean_from_the_stack_with_no_layer": -0.003}, "r2SCAN": {"vacuum_step_hafnia_less_silica_eV": -1.193, "slab_gap_eV": 3.555, "highest_filled_state_shares": {"O": 0.94, "Si": 0.04, "Hf": 0.0, "Mg": 0.01, "Ta": 0.0}, "lowest_empty_state_shares": {"O": 0.37, "Si": 0.0, "Hf": 0.15, "Mg": 0.01, "Ta": 0.47}, "threshold_shift_V": -0.196, "largest_force_left_eV_per_angstrom": 0.066, "dopants": {"Mg": {"effective_coordination_number": 4.13, "oxygen_bond_angstrom": 2.033, "share_of_its_oxygens_on_Si": 0.38, "share_of_its_oxygens_on_Hf": 0.62}, "Ta": {"effective_coordination_number": 5.06, "oxygen_bond_angstrom": 1.94, "share_of_its_oxygens_on_Si": 0.18, "share_of_its_oxygens_on_Hf": 0.73}}, "Si_O_Si_bridges": 44, "oxygens_on_one_Si": 8, "O_O_bonds": 0}, "structure_from_the_learned_potentials": {"cell_angstrom": [10.5, 10.5, 28.0], "elements": "O O O Si O O Si Si O O O O O O Si O O Si Si O O O Si O O Si Si Si Si O O O Si Si O O O O O O O O O Si O Si O O O O O O Si Si Si O Si O Si O Si O O Si O Si Si O O O O O O O Hf O O O Hf O O O Hf O O O O Hf Hf Hf O Hf Hf Hf O Hf Hf O Hf O Hf Hf O O O Hf Hf O O O O O Hf O O O Hf O O O Hf Hf O Hf O Hf Hf O O O O O O O O O Hf O O O O O O O Mg O Ta Mg O O O O O O Ta Mg O O O Mg O Mg Mg", "tags": "0010101110110011100001100000111101010111100011001100110001111111000011002121222112111212221121211121112122122111121222122221211111122211222212121111111111111111111", "positions_angstrom": [[1.993, 1.491, 8.849], [4.124, 2.274, 7.452], [2.492, 6.337, 11.214], [9.264, 4.665, 5.927], [8.675, 9.058, 10.22], [5.684, 2.677, 5.42], [4.691, 9.546, 9.404], [3.05, 3.195, 11.345], [8.061, 0.952, 10.207], [8.797, 4.752, 7.482], [6.137, 9.128, 9.922], [0.571, 5.794, 9.727], [2.145, 7.383, 7.912], [10.11, 0.345, 8.604], [6.382, 5.562, 10.379], [2.969, 1.697, 11.988], [3.585, 3.285, 9.807], [0.971, 0.713, 7.841], [4.201, 2.12, 5.846], [4.209, 0.537, 5.484], [8.827, 8.846, 5.937], [3.854, 3.983, 12.489], [8.679, 10.356, 9.211], [0.707, 1.694, 6.558], [6.186, 9.282, 5.916], [2.077, 8.446, 6.679], [9.853, 7.606, 6.247], [4.667, 9.713, 6.305], [3.601, 0.267, 11.688], [4.445, 7.618, 12.214], [6.562, 4.904, 11.768], [6.661, 4.749, 8.99], [0.854, 7.152, 8.876], [8.23, 2.305, 11.079], [7.365, 2.613, 7.551], [4.851, 6.051, 10.097], [4.688, 10.034, 7.893], [2.487, 9.628, 11.794], [6.843, 8.687, 12.373], [0.864, 8.394, 10.014], [4.852, 10.286, 12.686], [10.065, 7.369, 7.873], [2.804, 2.816, 5.273], [7.881, 3.848, 8.469], [4.24, 0.359, 10.223], [9.85, 0.781, 13.009], [1.689, 9.894, 7.284], [1.978, 3.761, 7.55], [9.509, 2.2, 12.159], [7.377, 6.871, 10.38], [3.549, 8.567, 6.004], [7.71, 10.076, 7.94], [3.864, 7.066, 10.805], [1.181, 5.377, 11.189], [2.926, 2.761, 8.419], [8.186, 3.61, 5.254], [1.425, 3.113, 6.165], [3.705, 8.322, 9.781], [5.312, 8.681, 13.032], [0.043, 10.388, 11.819], [7.294, 8.403, 10.768], [6.964, 2.287, 12.088], [8.52, 0.03, 13.583], [0.979, 9.118, 11.468], [9.304, 6.249, 5.511], [7.235, 2.443, 5.929], [7.643, 9.903, 6.33], [7.726, 0.898, 5.638], [8.584, 3.38, 9.892], [1.54, 3.795, 11.221], [0.268, 4.088, 5.594], [0.856, 7.983, 5.696], [8.481, 4.828, 22.693], [1.688, 3.458, 14.824], [1.937, 3.075, 22.317], [10.126, 2.895, 16.792], [8.479, 1.328, 22.689], [0.465, 10.076, 20.932], [9.852, 8.325, 21.218], [6.163, 1.363, 14.93], [5.044, 8.501, 14.59], [0.463, 3.077, 20.93], [3.399, 4.393, 14.383], [7.61, 4.338, 17.028], [4.294, 1.282, 19.146], [3.188, 10.083, 20.734], [2.118, 0.689, 17.386], [1.938, 10.076, 22.319], [1.938, 6.574, 22.313], [7.188, 6.575, 22.321], [7.215, 9.751, 16.498], [3.488, 3.041, 18.502], [4.604, 8.328, 21.216], [8.414, 5.642, 15.492], [3.232, 8.328, 22.685], [8.56, 10.081, 18.4], [5.912, 8.15, 17.184], [9.729, 8.342, 19.071], [7.184, 3.075, 22.318], [9.886, 9.803, 16.79], [1.221, 4.292, 16.681], [8.202, 6.574, 18.727], [0.789, 1.327, 22.745], [4.475, 8.301, 19.008], [3.232, 4.825, 22.684], [9.851, 1.326, 21.218], [3.245, 10.13, 18.533], [6.04, 8.329, 22.746], [5.714, 3.075, 20.928], [9.253, 7.442, 14.505], [1.346, 8.045, 15.477], [2.001, 8.464, 18.492], [8.852, 3.018, 18.304], [3.19, 6.577, 20.73], [2.538, 6.156, 14.258], [5.716, 6.577, 20.931], [4.599, 1.325, 21.218], [0.791, 4.828, 22.743], [6.735, 6.704, 15.882], [8.439, 10.076, 20.734], [7.187, 10.076, 22.318], [9.85, 4.826, 21.218], [8.482, 8.326, 22.691], [5.556, 4.919, 16.84], [0.791, 8.323, 22.744], [3.186, 6.7, 18.592], [0.418, 7.997, 17.346], [7.253, 8.505, 18.676], [4.211, 6.87, 16.815], [1.466, 6.148, 17.636], [9.289, 6.788, 17.082], [8.438, 6.576, 20.735], [0.466, 6.575, 20.924], [6.039, 4.826, 22.742], [9.644, 1.254, 19.079], [5.249, 2.757, 17.198], [4.603, 4.826, 21.214], [6.038, 1.325, 22.744], [3.185, 3.071, 20.731], [3.23, 1.327, 22.694], [4.26, 4.861, 18.992], [8.436, 3.079, 20.734], [4.751, 10.05, 17.067], [5.718, 10.077, 20.925], [10.296, 3.538, 13.803], [6.309, 6.258, 18.266], [5.974, 1.034, 16.687], [6.708, 0.703, 13.159], [3.351, 4.285, 16.599], [9.367, 4.828, 19.09], [0.72, 8.062, 12.657], [8.403, 4.232, 14.148], [0.177, 1.302, 14.279], [0.332, 5.482, 12.588], [0.54, 6.864, 14.084], [3.362, 7.663, 15.184], [1.618, 3.377, 18.392], [0.019, 5.352, 15.285], [7.477, 1.399, 17.86], [0.524, 1.077, 16.26], [5.391, 4.501, 14.851], [8.624, 9.292, 15.13], [6.647, 3.883, 13.303]]}, "structure_after_r2SCAN": {"cell_angstrom": [10.5, 10.5, 28.0], "elements": "O O O Si O O Si Si O O O O O O Si O O Si Si O O O Si O O Si Si Si Si O O O Si Si O O O O O O O O O Si O Si O O O O O O Si Si Si O Si O Si O Si O O Si O Si Si O O O O O O O Hf O O O Hf O O O Hf O O O O Hf Hf Hf O Hf Hf Hf O Hf Hf O Hf O Hf Hf O O O Hf Hf O O O O O Hf O O O Hf O O O Hf Hf O Hf O Hf Hf O O O O O O O O O Hf O O O O O O O Mg O Ta Mg O O O O O O Ta Mg O O O Mg O Mg Mg", "tags": "0010101110110011100001100000111101010111100011001100110001111111000011002121222112111212221121211121112122122111121222122221211111122211222212121111111111111111111", "positions_angstrom": [[1.993, 1.491, 8.849], [4.124, 2.274, 7.452], [2.527, 6.351, 11.143], [9.264, 4.665, 5.927], [8.722, 9.083, 10.205], [5.684, 2.677, 5.42], [4.73, 9.579, 9.402], [3.128, 3.201, 11.307], [8.082, 0.987, 10.175], [8.797, 4.752, 7.482], [6.171, 9.185, 9.95], [0.587, 5.779, 9.686], [2.145, 7.383, 7.912], [10.11, 0.345, 8.604], [6.419, 5.604, 10.332], [3.062, 1.725, 12.0], [3.632, 3.289, 9.771], [0.971, 0.713, 7.841], [4.201, 2.12, 5.846], [4.209, 0.537, 5.484], [8.827, 8.846, 5.937], [3.998, 4.018, 12.368], [8.685, 10.371, 9.197], [0.707, 1.694, 6.558], [6.186, 9.282, 5.916], [2.077, 8.446, 6.679], [9.853, 7.606, 6.247], [4.667, 9.713, 6.305], [3.67, 0.292, 11.659], [4.468, 7.632, 12.205], [6.658, 5.063, 11.762], [6.636, 4.698, 8.997], [0.854, 7.152, 8.876], [8.281, 2.359, 11.007], [7.365, 2.613, 7.551], [4.886, 6.083, 10.064], [4.688, 10.034, 7.893], [2.55, 9.659, 11.768], [6.927, 8.605, 12.322], [0.915, 8.443, 9.926], [4.959, 10.284, 12.596], [10.065, 7.369, 7.873], [2.804, 2.816, 5.273], [7.881, 3.848, 8.469], [4.272, 0.41, 10.185], [9.949, 0.85, 12.844], [1.689, 9.894, 7.284], [1.978, 3.761, 7.55], [9.571, 2.282, 12.059], [7.415, 6.901, 10.185], [3.549, 8.567, 6.004], [7.71, 10.076, 7.94], [3.902, 7.09, 10.778], [1.234, 5.37, 11.12], [2.926, 2.761, 8.419], [8.186, 3.61, 5.254], [1.425, 3.113, 6.165], [3.744, 8.356, 9.774], [5.41, 8.684, 12.963], [0.151, 10.516, 11.621], [7.348, 8.394, 10.707], [6.993, 2.382, 11.97], [8.602, 0.089, 13.353], [1.042, 9.201, 11.348], [9.304, 6.249, 5.511], [7.235, 2.443, 5.929], [7.643, 9.903, 6.33], [7.726, 0.898, 5.638], [8.664, 3.42, 9.838], [1.615, 3.797, 11.204], [0.268, 4.088, 5.594], [0.856, 7.983, 5.696], [8.667, 4.921, 22.38], [1.736, 3.526, 14.621], [2.123, 3.168, 22.004], [10.234, 2.994, 16.544], [8.665, 1.422, 22.376], [0.652, 10.17, 20.619], [10.038, 8.419, 20.905], [6.271, 1.538, 14.71], [5.155, 8.562, 14.527], [0.65, 3.171, 20.617], [3.463, 4.452, 14.235], [7.728, 4.504, 16.886], [4.545, 1.363, 18.857], [3.374, 10.176, 20.421], [2.409, 1.144, 17.26], [2.124, 10.17, 22.006], [2.124, 6.668, 22.0], [7.374, 6.669, 22.008], [7.352, 9.896, 16.231], [3.496, 3.043, 18.194], [4.79, 8.421, 20.902], [8.473, 5.74, 15.255], [3.418, 8.421, 22.372], [8.706, 10.19, 18.123], [6.026, 8.253, 16.878], [9.901, 8.464, 18.79], [7.37, 3.169, 22.005], [10.063, 9.932, 16.537], [1.282, 4.419, 16.486], [8.289, 6.636, 18.426], [0.975, 1.42, 22.432], [4.618, 8.421, 18.709], [3.418, 4.919, 22.37], [10.038, 1.42, 20.905], [3.434, 10.264, 18.263], [6.227, 8.423, 22.432], [5.9, 3.168, 20.614], [9.319, 7.525, 14.297], [1.441, 8.16, 15.215], [2.176, 8.646, 18.111], [8.986, 3.125, 18.076], [3.376, 6.671, 20.416], [2.582, 6.197, 14.077], [5.902, 6.671, 20.618], [4.785, 1.419, 20.905], [0.977, 4.922, 22.43], [6.839, 6.808, 15.645], [8.626, 10.17, 20.421], [7.373, 10.17, 22.004], [10.036, 4.92, 20.905], [8.668, 8.42, 22.378], [5.63, 4.996, 16.693], [0.977, 8.417, 22.431], [3.319, 6.803, 18.312], [0.531, 8.1, 17.099], [7.422, 8.592, 18.348], [4.313, 6.911, 16.55], [1.591, 6.296, 17.375], [9.391, 6.912, 16.818], [8.624, 6.67, 20.422], [0.652, 6.669, 20.61], [6.226, 4.919, 22.429], [9.822, 1.348, 18.779], [5.374, 2.865, 16.966], [4.789, 4.919, 20.9], [6.224, 1.419, 22.431], [3.371, 3.165, 20.417], [3.416, 1.421, 22.38], [4.375, 4.929, 18.66], [8.622, 3.173, 20.42], [4.858, 10.173, 16.765], [5.904, 10.171, 20.612], [10.352, 3.599, 13.678], [6.373, 6.405, 18.025], [6.101, 1.155, 16.461], [6.786, 0.772, 12.999], [3.388, 4.299, 16.377], [9.558, 4.939, 18.792], [0.698, 8.135, 12.485], [8.454, 4.251, 14.01], [0.286, 1.307, 14.121], [0.346, 5.514, 12.47], [0.602, 6.932, 13.905], [3.424, 7.707, 14.967], [1.668, 3.63, 18.241], [0.065, 5.43, 15.094], [7.613, 1.514, 17.627], [0.702, 1.227, 16.084], [5.446, 4.608, 14.708], [8.783, 9.395, 14.91], [6.672, 3.921, 13.22]]}, "run_times": ["melt and quench of 2 cells with the learned potential PET-MAD, 64 runs (163 atoms): 2,509 to 5,820 s each on 4 vCPUs (AMD EPYC, Intel Xeon).", "r²SCAN relaxation, 128 runs (163 atoms): 96 to 949 s each on 16 vCPUs (AMD EPYC, Intel Xeon).", "HSE06 single point, 4 runs (163 atoms): 372 to 1,101 s each on 16 vCPUs (AMD EPYC, Intel Xeon)."]}